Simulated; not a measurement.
{"formula": "MgFe11O18", "space_group": "P1", "property": "electric field gradients and quadrupole couplings", "method": {"name": "r²SCAN+U (U = 2.5 eV on Fe)", "program": "dft", "known_error": "In our tests on 74 crystals, none a known magnet or with a U, 83 quadrupole couplings lay typically 10% from the measured ones, but small ones can be far off, and in four salts with nearly degenerate d orbitals Fe's Mössbauer splittings were mostly 1.6 to 3 times too large."}, "notes": ["The gradients are for atoms at rest. Vzz is the tensor's principal value of largest size. A coupling is the size of eQVzz/h, for the isotope's tabulated quadrupole moment Q (Stone, IAEA, INDC(NDS)-0833, 2021). A site's number counts its element's sites in the structure's order.", "The gradients are those of the magnetic state, whose order, uneven filling of the orbitals or slight distortion can give a site a gradient or an asymmetry that the structure's symmetry forbids. Where it makes a site's atoms differ, the largest is given. An NQR line leaves out the hyperfine field of that order, which would split it.", "The remaining notes are on the crystal's structure and ground state.", "In our tests on oxides, the gap in r²SCAN with a U missed measured ones by 0.5 eV on average, and was about as often too wide as too narrow.", "r²SCAN+U can choose the wrong magnetic order, or give one to a crystal that really has none."], "caution": "Some of these results are doubtful; see the notes after them.", "values": {"sites": {"Mg": {"Vzz_1e21_V_per_m2": 1.09, "asymmetry": 0.65, "Vzz_axis": "towards a neighbouring O", "isotope": "25Mg", "quadrupole_coupling_size_MHz": 5.22, "highest_NQR_line_MHz": 1.47}, "Fe1": {"Vzz_1e21_V_per_m2": 2.54, "asymmetry": 0.63}, "Fe2": {"Vzz_1e21_V_per_m2": 2.36, "asymmetry": 0.42}, "Fe3": {"Vzz_1e21_V_per_m2": 2.14, "asymmetry": 0.36}, "Fe4": {"Vzz_1e21_V_per_m2": 2.88, "asymmetry": 0.33}, "Fe5": {"Vzz_1e21_V_per_m2": 2.71, "asymmetry": 0.68}, "Fe6": {"Vzz_1e21_V_per_m2": 2.4, "asymmetry": 0.67}, "Fe7": {"Vzz_1e21_V_per_m2": 2.73, "asymmetry": 0.54}, "Fe8": {"Vzz_1e21_V_per_m2": 2.27, "asymmetry": 0.58}, "Fe9": {"Vzz_1e21_V_per_m2": 2.87, "asymmetry": 0.73}, "Fe10": {"Vzz_1e21_V_per_m2": 2.69, "asymmetry": 0.35}, "Fe11": {"Vzz_1e21_V_per_m2": 1.79, "asymmetry": 0.3}, "O1": {"Vzz_1e21_V_per_m2": 3.86, "asymmetry": 1.0, "isotope": "17O", "quadrupole_coupling_size_MHz": 2.39, "highest_NQR_line_MHz": 0.632}, "O2": {"Vzz_1e21_V_per_m2": -3.97, "asymmetry": 0.6, "isotope": "17O", "quadrupole_coupling_size_MHz": 2.46, "highest_NQR_line_MHz": 0.695}, "O3": {"Vzz_1e21_V_per_m2": -4.17, "asymmetry": 0.46, "isotope": "17O", "quadrupole_coupling_size_MHz": 2.58, "highest_NQR_line_MHz": 0.746}, "O4": {"Vzz_1e21_V_per_m2": -5.21, "asymmetry": 0.85, "isotope": "17O", "quadrupole_coupling_size_MHz": 3.23, "highest_NQR_line_MHz": 0.875}, "O5": {"Vzz_1e21_V_per_m2": -4.03, "asymmetry": 0.62, "isotope": "17O", "quadrupole_coupling_size_MHz": 2.5, "highest_NQR_line_MHz": 0.703}, "O6": {"Vzz_1e21_V_per_m2": -3.78, "asymmetry": 0.74, "isotope": "17O", "quadrupole_coupling_size_MHz": 2.34, "highest_NQR_line_MHz": 0.647}, "O7": {"Vzz_1e21_V_per_m2": -3.98, "asymmetry": 0.5, "isotope": "17O", "quadrupole_coupling_size_MHz": 2.46, "highest_NQR_line_MHz": 0.706}, "O8": {"Vzz_1e21_V_per_m2": 4.25, "asymmetry": 0.72, "isotope": "17O", "quadrupole_coupling_size_MHz": 2.63, "highest_NQR_line_MHz": 0.728}, "O9": {"Vzz_1e21_V_per_m2": -4.46, "asymmetry": 0.35, "isotope": "17O", "quadrupole_coupling_size_MHz": 2.76, "highest_NQR_line_MHz": 0.809}, "O10": {"Vzz_1e21_V_per_m2": -3.83, "asymmetry": 0.46, "isotope": "17O", "quadrupole_coupling_size_MHz": 2.37, "highest_NQR_line_MHz": 0.685}, "O11": {"Vzz_1e21_V_per_m2": -4.81, "asymmetry": 0.59, "isotope": "17O", "quadrupole_coupling_size_MHz": 2.98, "highest_NQR_line_MHz": 0.843}, "O12": {"Vzz_1e21_V_per_m2": -3.83, "asymmetry": 0.69, "isotope": "17O", "quadrupole_coupling_size_MHz": 2.37, "highest_NQR_line_MHz": 0.661}, "O13": {"Vzz_1e21_V_per_m2": -4.2, "asymmetry": 0.57, "isotope": "17O", "quadrupole_coupling_size_MHz": 2.6, "highest_NQR_line_MHz": 0.739}, "O14": {"Vzz_1e21_V_per_m2": -4.37, "asymmetry": 0.41, "isotope": "17O", "quadrupole_coupling_size_MHz": 2.7, "highest_NQR_line_MHz": 0.786}, "O15": {"Vzz_1e21_V_per_m2": -7.03, "asymmetry": 0.84, "isotope": "17O", "quadrupole_coupling_size_MHz": 4.35, "highest_NQR_line_MHz": 1.18}, "O16": {"Vzz_1e21_V_per_m2": -3.84, "asymmetry": 0.86, "isotope": "17O", "quadrupole_coupling_size_MHz": 2.38, "highest_NQR_line_MHz": 0.643}, "O17": {"Vzz_1e21_V_per_m2": -3.71, "asymmetry": 0.62, "isotope": "17O", "quadrupole_coupling_size_MHz": 2.3, "highest_NQR_line_MHz": 0.647}, "O18": {"Vzz_1e21_V_per_m2": -7.23, "asymmetry": 0.96, "isotope": "17O", "quadrupole_coupling_size_MHz": 4.47, "highest_NQR_line_MHz": 1.19}}}, "structure": {"cell": {"a": 5.435, "b": 7.393, "c": 8.757, "alpha": 113.16, "beta": 105.23, "gamma": 95.92}, "sites": [["Mg", "1a", -0.0006, -0.0001, 0.0012], ["Fe", "1a", 0.2483, 0.8765, 0.3358], ["Fe", "1a", 0.2423, 0.3733, 0.3299], ["Fe", "1a", 0.3247, 0.832, 0.6662], ["Fe", "1a", 0.3252, 0.3314, 0.6641], ["Fe", "1a", 0.5708, 0.7136, 0.9989], ["Fe", "1a", 0.5758, 0.2027, 0.0005], ["Fe", "1a", 0.6652, 0.6664, 0.3336], ["Fe", "1a", 0.6672, 0.1693, 0.3342], ["Fe", "1a", 0.9099, 0.0433, 0.6693], ["Fe", "1a", 0.9057, 0.5467, 0.6672], ["Fe", "1a", 0.9884, 0.5062, 0.0021], ["O", "1a", 0.0141, 0.837, 0.7608], ["O", "1a", 0.0173, 0.8365, 0.4604], ["O", "1a", 0.2213, 0.5384, 0.5652], ["O", "1a", 0.212, 0.5423, 0.8744], ["O", "1a", 0.2511, 0.5669, 0.23], ["O", "1a", 0.3228, 0.1439, 0.7698], ["O", "1a", 0.3514, 0.1685, 0.4352], ["O", "1a", 0.3637, 0.1756, 0.1358], ["O", "1a", 0.5525, 0.8744, 0.5366], ["O", "1a", 0.5569, 0.8735, 0.2317], ["O", "1a", 0.5794, 0.9032, 0.8973], ["O", "1a", 0.6582, 0.4783, 0.4372], ["O", "1a", 0.6859, 0.4986, 0.0988], ["O", "1a", 0.6767, 0.508, 0.796], ["O", "1a", 0.889, 0.2226, 0.9017], ["O", "1a", 0.8926, 0.2054, 0.2057], ["O", "1a", 0.9152, 0.2358, 0.5668], ["O", "1a", 0.9877, 0.7921, 0.1021]], "relaxed_in": "r²SCAN+U (U = 2.5 eV on Fe)", "starting_structure": "a calculated one from the Alexandria database"}, "ground_state": {"method": "r²SCAN+U", "program": "dft", "energy_above_hull_meV_per_atom": 27, "magnetic_order": "ferrimagnetic"}, "notes_on_the_results": {"notes": ["Where the asymmetry is near 1, Vzz's sign and axis say little.", "The remaining notes are on the crystal's structure and ground state.", "The electrons with a U may settle in several states, and this is the lowest that a search found in this cell."]}, "run_times": {"this_property": ["r²SCAN+U single point with electric field gradients (30 atoms, 140 k-points, spin-polarised): 1.8 min on 16 vCPUs (AMD EPYC)."]}}